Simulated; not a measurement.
{"title": "Selective deposition: MoCl₅ [molybdenum pentachloride] on a layer of the inhibitor phenol on amorphous SiO₂ with 4.1 OH per nm²", "layer": {"each_molecule_binds_by": "phenol + OH* → C₆H₅O* + H₂O", "molecules_in_the_full_cell": 6, "molecules_per_nm2": 4.1, "note": "The layer is taken as given here, whether or not it would form and last at a process's temperature."}, "notation": "A star marks what is bound to the surface, and an inhibitor's group is written as its formula in square brackets.", "series": [{"series": "Selective deposition: MoCl₅ [molybdenum pentachloride] on a layer of phenol on each surface", "what_changes": "the surface"}, {"series": "Selective deposition: each precursor on a layer of phenol on amorphous SiO₂ with 4.1 OH per nm²", "what_changes": "the precursor"}, {"series": "Selective deposition: MoCl₅ [molybdenum pentachloride] on a layer of each inhibitor on amorphous SiO₂ with 4.1 OH per nm²", "what_changes": "the inhibitor"}], "method": {"slab": "The slab was cut from a glass that the learned potential PET-MAD-S 1.6 quenched from the melt, and that r²SCAN+rVV10 relaxed to zero stress. Its lower part is held, and the cut bonds there are capped with H or OH. That potential chose which silanols to condense, and annealed the top, and r²SCAN+rVV10 then chose among several forms. Learned potentials proposed the layer's packing. For this record DFT relaxed all but the 34 held atoms of the slab's 161 (Si₂₉C₃₆H₃₆O₆₀), in a periodic cell of 12.05 by 12.04 Å at 91° (1.45 nm²) that is 30 Å high. Those atoms and that height are the full layer's.", "dft": "Plane-wave PAW DFT in our DFT code, with a cutoff of 540 eV (around which the plane waves fade out), the Γ point alone, Gaussian smearing of 0.01 eV and a dipole correction. Each gas is one molecule in a box, at the same cutoff. Structures were converged on r²SCAN+rVV10's own forces, to 0.05 eV/Å, or at worst 0.1, unless a doubt says otherwise, by our optimiser, in which a learned potential only chooses the next point. Each energy is then a single point with a search for lower electronic states, magnetic ones included. The values in HSE06-D3(BJ), optB88-vdW and rev-vdW-DF2 are such single points on r²SCAN+rVV10's structures, and not those methods' own minima or saddles. VASP 6.6.1 repeated r²SCAN+rVV10's single points, with its own PAW datasets and a cutoff of 600 eV.", "search": "The structures were proposed by the potential PET-MAD (PET-MAD-S 1.6, learned from r²SCAN without spin), with D3(BJ) added. For binding, the whole precursor was dropped on the layer from up to 32 starts, and the lowest were briefly annealed with the layer. A reaction's own start counts as bound too, unless the potential's way in to it has a hump that would hinder it. A lower start behind such a hump is noted, or listed as a reaction if it binds by over 1.8 eV. Each search's energies count from the lowest, in DFT, of a few forms of the layer alone, among them any lower one that it had itself made. These reactions were searched, unless a note says otherwise: the sort that is fastest on the clean face and up to two others, at the roomiest places that the layer leaves, and the likeliest of a few sorts of attack on the inhibitor. For each, the precursor was lowered into the layer from up to 32 starts, held with its bonds half made, and annealed. The lowest structures were climbed to saddles, or scanned along those bonds. Where the top was low, the precursor was also drawn back out by stages, to look for a higher point on its way in. DFT then converged the best path's top and its products, but didn't follow the path between them. A saddle has a negative curvature in DFT along the reacting bonds, and may have soft unstable motions besides. Where none was reached, the top is a structure that springs held, without the springs' energy, which can lie above or below the true saddle. Where the way in has a top too, the values are for the one whose free energy at 500 K is estimated to be higher, and each rate takes whichever is higher by its own method and temperature. A second learned potential also annealed some of the best structures, and its structure is used where DFT found that clearly lower. A lower pose or path, or another reaction altogether, may exist.", "warnings": "The optimiser's points go through the program's interface for dynamics, which can warn of a trajectory's energy whenever the search jumps to an unrelated structure. A real change of electronic state at a given structure shows against its single point, and is then listed as a doubt.", "states": "All of these are r²SCAN+rVV10's, unless a key names another method. An atom's number is its place in the cell, and a bonded neighbour is any atom within about 1.3 times the sum of the covalent radii, which at a saddle can be a mere contact. Energies count from the surface before the step, with any arriving gas far away. Atoms' moments are Hirshfeld's. A slab's gap and edges are those of the whole thin slab at its k-points, surface states and underside included, so they aren't the material's own. The dipole is the whole cell's, and is positive where its positive end is on top. The room above a site is the mean distance to the inhibitors' nearest heavy atom from points 1.5, 3 and 4.5 Å above it, each counted up to 6 Å. Positions are those of the precursor and the atoms that hold it, with the vacuum along +z.", "rates": "Rates are by transition-state theory, from each named method's energies on r²SCAN+rVV10's structures, with a value for each temperature. The spread is the range of the methods' logarithms. rev-vdW-DF2 and optB88-vdW are close kin, so their agreement shows little. Gases are ideal, with their translation, rigid rotation, symmetry number and spin. Calculated vibrations are r²SCAN+rVV10's harmonic ones, of the whole molecule and of the surface's light atoms that it engages. A small imaginary one counts as real, and any under 50 cm⁻¹ is raised to that. Vibrations from the clean face are r²SCAN+rVV10's harmonic ones for the same sort of state without the inhibitor, so they leave out any entropy that crowding takes. Estimated vibrations come from a rule of ours, which turns a gas's rigid motions into soft vibrations and is fitted to calculated ones, so their prefactors are only typical ones. On 919 calculated states, most of them outside that fit, it misses the free energy's thermal part by 12% on average (about 13-fold in a rate at 280 °C), and by far more with bulky ligands, so it's shifted to match a like calculated state where there is one. Every site is taken to cover 0.2 nm², to match the calculated one, to ignore its neighbours and to trap each molecule that strikes it while it's empty. Desorption follows from that by detailed balance. “At once” marks a constant over kT/h, about 10¹³ s⁻¹, where this theory fails and no spread is given. A reaction's rate is how fast an unreacted site is converted for good, if that were its only reaction. A product can fall back until its by-product leaves, or until a further step uses it up, which is assumed to take a second. Only the time that a site spends unreacted is counted, so a rate can exceed that step's. The rate includes the wait for a molecule, so it can't exceed the collisions, and methods that all reach that limit may still differ on the barrier. Tunnelling, other conformers and a weakly bound molecule's free gliding are left out, so the spread isn't the whole error. These are single steps on an ideal face, and not rates of growth."}, "known_errors": ["This method's transition states missed our check against measurements: r²SCAN+rVV10 put 18 of 19, mostly of small molecules on silicon and metals, lower against the gas than experiments do, and was off by 0.38 eV on average (76% of their mean size, or 3.7 decades in a rate at 250 °C), and rev-vdW-DF2 by 0.30 eV (59%). A second check judged r²SCAN+rVV10's mean errors by pass marks that we fixed beforehand. Its measurements are mostly of small molecules, and its desorptions mostly of weakly bound ones, near 200 K. The 55 free-energy barriers to desorption from metals were 22% off, mostly too high, which passes, but is no better than guessing one value for all (rev-vdW-DF2 was 30% off, mostly too low, and misses). Without Au and Ag r²SCAN+rVV10's error is 32%, which would miss. The 31 on bare oxides and graphite were 18% off, which passes (rev-vdW-DF2 was 29% off, and misses). The 20 prefactors of desorption were 1.5 decades off, mostly too high, which only just passes, but is no better than guessing one value for all. The 16 free-energy barriers to a first reaction on metals were 26% off, mostly too low, which misses (rev-vdW-DF2 was 26% off, mostly too low, and misses). The 14 free-energy barriers to a layer's decomposition on metals were 51% off, mostly too high, which misses, and is no better than guessing one value for all (rev-vdW-DF2 was 50% off, and misses). The worst was four times too high, in a perfect layer that left its fragments no free site, and 3 more layers gave no value. The 10 chances that a precursor reacts at a collision were 4.2 decades off, too high in 8, which misses, and is no better than guessing one value for all (rev-vdW-DF2 was 4.0 decades off, too high in 8, and misses). About half of those references are our estimates from the dose that saturates a face, whereas the calculation is for its best site. The 12 chances that H₂ or CH₄ reacts at a collision with a metal were 1.6 decades off, too high in 12, which passes (rev-vdW-DF2 was 1.0 decades off, too high in 10, and passes). The 43 full layers' densities were 27% off, which misses. On metals the outcome was right for 42 of 43 molecules that react on heating, and 18 of 27 that leave whole, which misses. Another 5 of its slowest cases hadn't ended. No rate was checked for a precursor of Mo, Ru or Hf, on a native oxide, or for any precursor on a layer.", "The layer is one packing in a small periodic cell, on an ideal slab, and a missing molecule repeats in every cell. A real layer has a range of gaps, and boundaries and dirt, and can spread aside to make room. A co-reactant can also change it, as by hydrolysing a silane's remaining ligands. So these numbers don't say whether a real film grows. No barrier in a layer has been checked against a measurement.", "Forty cases on layers were searched again, from another seed and with twice the effort. In r²SCAN+rVV10, 76 bound states moved by 0.06 eV on average (5% of the binding), and three were lower by 0.2 to 0.9 eV. 126 reactions' tops moved by 0.15 eV (13% of their mean distance from the gas's level): 12 were lower by 0.2 to 1.3 eV, and 14 higher by 0.2 to 1.0. So the fastest rate at 250 °C moved over a hundredfold on 17 of 75 faces. Both searches share their potentials and their rules for sites, and can miss the same path.", "Outside the rates, energies are electronic ones, extrapolated to no smearing, with no zero-point, thermal or entropy terms and no spin–orbit coupling. They hold for this slab and coverage, and the slab's size wasn't varied for this case.", "These are calculated steps on ideal slabs, and no forecast of whether or where a film grows, even where the methods agree. A rule that we built on such steps called 22 of 50 published cases of selective deposition rightly (44%), where always saying “no selectivity” gets 25.", "The SiO₂ slab isn't in its lowest form. The values here count from the slab as it was prepared, unless they say otherwise."], "doubts": ["This is one patch of 1.5 nm² of one glass, whose sites differ from each other and from other patches'. It has strained small rings, and hollows about 5 Å deep."], "on_the_full_layer": {"the_layer_alone": {"room_above_the_roomiest_site_Å": 3.0, "gap_eV": {"r²SCAN+rVV10": 4.21, "HSE06-D3(BJ)": 4.86}, "band_edges_from_the_vacuum_eV": {"r²SCAN+rVV10": {"highest_filled": -5.48, "lowest_empty": -1.27}, "HSE06-D3(BJ)": {"highest_filled": -5.88, "lowest_empty": -1.02}}, "dipole_e_Å": -0.05}, "binding": {"value": {"quantity": "adsorption energy of the whole precursor, which is negative where it binds", "eV": {"r²SCAN+rVV10": -0.69, "HSE06-D3(BJ)": -0.78, "optB88-vdW": -0.88, "rev-vdW-DF2": -0.61, "r²SCAN+rVV10 in VASP": -0.71}, "agreement": "The slab's 4 methods with dispersion agree on the sign, and span 0.27 eV, or 39% of r²SCAN+rVV10's value."}, "held_by": "no bond or hydrogen bond, going by distances", "shortest_distances_Å": {"its Cl to an inhibitor's H": 2.77}, "height_of_its_Mo_above_the_undisturbed_layer's_highest_heavy_atom_Å": 0.4, "bader_charge_of_the_bound_molecule_e": -0.17}, "reactions": [{"sort": "an attack at the O that anchors the inhibitor, with a ligand going to the face's Si", "equation": "[C₆H₅O]* + MoCl₅ → Cl* + [C₆H₅O]MoCl₄"}], "not_searched": ["The layer leaves no site for exchange of its Cl with the face's O–H.", "The clean face's reaction MoCl₅ → MoCl₄* + Cl* wasn't searched here."], "rates": {"celsius": [250, 400, 550], "gas_pressure_Pa": 10, "log10_collisions_with_a_site_per_second": [4.1, 4.1, 4.0], "the_whole_molecule": {"vibrations": "estimated", "entropy_of_adsorption_J_per_mol_K_at_400_C_and_1_bar": -166, "desorption": {"log10_prefactor_per_second_at_400_C": 16.5, "arrhenius_activation_energy_eV_at_400_C": {"r²SCAN+rVV10": 0.55, "rev-vdW-DF2": 0.46, "optB88-vdW": 0.73, "HSE06-D3(BJ)": 0.64}, "log10_rate_constant_per_second": {"r²SCAN+rVV10": [11.2, 12.4, 13.2], "rev-vdW-DF2": [12.0, 13.1, "at once"], "optB88-vdW": [9.5, 11.1, 12.0], "HSE06-D3(BJ)": [10.4, 11.8, 12.6], "spread": [2.5, 2.0, null]}}, "log10_share_of_sites_taken_if_it_did_not_react": {"r²SCAN+rVV10": [-7.1, -8.4, -9.1], "rev-vdW-DF2": [-7.9, -9.0, -9.6], "optB88-vdW": [-5.3, -7.0, -8.0], "HSE06-D3(BJ)": [-6.2, -7.7, -8.6], "spread": [2.6, 2.0, 1.6]}}, "reactions": [{"equation": "[C₆H₅O]* + MoCl₅ → Cl* + [C₆H₅O]MoCl₄, where the inhibitor's group is in square brackets", "vibrations": "estimated", "over_its_transition_state_from_the_bound_molecule": {"log10_prefactor_per_second_at_400_C": 12.2, "arrhenius_activation_energy_eV_at_400_C": {"r²SCAN+rVV10": 2.64, "rev-vdW-DF2": 2.71, "optB88-vdW": 2.73, "HSE06-D3(BJ)": 2.83}, "log10_rate_constant_per_second": {"r²SCAN+rVV10": [-13.3, -7.6, -4.0], "rev-vdW-DF2": [-13.9, -8.1, -4.4], "optB88-vdW": [-14.1, -8.3, -4.5], "HSE06-D3(BJ)": [-15.1, -9.0, -5.1], "spread": [1.8, 1.4, 1.1]}}, "log10_reverse_rate_constant_per_second": {"r²SCAN+rVV10": [-4.5, -0.6, 1.9], "rev-vdW-DF2": [-4.7, -0.7, 1.8], "optB88-vdW": [-5.0, -1.0, 1.6], "HSE06-D3(BJ)": [-6.3, -2.0, 0.8], "spread": [1.8, 1.4, 1.1]}, "log10_chance_that_a_colliding_molecule_reacts_before_it_leaves": {"r²SCAN+rVV10": [-24.5, -20.0, -17.2], "rev-vdW-DF2": [-26.0, -21.2, -18.1], "optB88-vdW": [-23.6, -19.3, -16.6], "HSE06-D3(BJ)": [-25.5, -20.8, -17.8], "spread": [2.4, 1.9, 1.5]}, "log10_rate_per_site_per_second": {"r²SCAN+rVV10": [-20.3, -15.9, -13.1], "rev-vdW-DF2": [-21.8, -17.1, -14.0], "optB88-vdW": [-19.4, -15.2, -12.5], "HSE06-D3(BJ)": [-21.3, -16.7, -13.7], "spread": [2.4, 1.9, 1.5]}}]}}, "on_the_layer_with_one_molecule_missing": {"the_layer_alone": {"room_above_the_roomiest_site_Å": 3.2, "gap_eV": {"r²SCAN+rVV10": 4.45, "HSE06-D3(BJ)": 5.13}, "band_edges_from_the_vacuum_eV": {"r²SCAN+rVV10": {"highest_filled": -5.69, "lowest_empty": -1.24}, "HSE06-D3(BJ)": {"highest_filled": -6.12, "lowest_empty": -0.99}}, "dipole_e_Å": -0.01}, "binding": {"value": {"quantity": "adsorption energy of the whole precursor, which is negative where it binds", "eV": {"r²SCAN+rVV10": -0.73, "HSE06-D3(BJ)": -0.81, "optB88-vdW": -0.88, "rev-vdW-DF2": -0.61, "r²SCAN+rVV10 in VASP": -0.74}, "agreement": "The slab's 4 methods with dispersion agree on the sign, and span 0.27 eV, or 37% of r²SCAN+rVV10's value."}, "held_by": "no bond or hydrogen bond, going by distances", "shortest_distances_Å": {"its Mo to an inhibitor's C": 3.15}, "height_of_its_Mo_above_the_undisturbed_layer's_highest_heavy_atom_Å": -0.2, "bader_charge_of_the_bound_molecule_e": -0.15}, "reactions": [{"sort": "exchange of its Cl with the face's O–H", "equation": "O–H* + MoCl₅ → O–MoCl₄* + HCl"}, {"sort": "an attack at the O that anchors the inhibitor, with a ligand going to the face's Si", "equation": "[C₆H₅O]* + MoCl₅ → Cl* + [C₆H₅O]MoCl₄"}], "not_searched": ["The clean face's reaction MoCl₅ → MoCl₄* + Cl* wasn't searched here."], "rates": {"celsius": [250, 400, 550], "gas_pressure_Pa": 10, "log10_collisions_with_a_site_per_second": [4.1, 4.1, 4.0], "the_whole_molecule": {"vibrations": "estimated", "entropy_of_adsorption_J_per_mol_K_at_400_C_and_1_bar": -166, "desorption": {"log10_prefactor_per_second_at_400_C": 16.5, "arrhenius_activation_energy_eV_at_400_C": {"r²SCAN+rVV10": 0.59, "rev-vdW-DF2": 0.47, "optB88-vdW": 0.73, "HSE06-D3(BJ)": 0.66}, "log10_rate_constant_per_second": {"r²SCAN+rVV10": [10.9, 12.2, 12.9], "rev-vdW-DF2": [12.0, 13.0, "at once"], "optB88-vdW": [9.5, 11.1, 12.1], "HSE06-D3(BJ)": [10.1, 11.6, 12.5], "spread": [2.5, 1.9, null]}}, "log10_share_of_sites_taken_if_it_did_not_react": {"r²SCAN+rVV10": [-6.7, -8.1, -8.9], "rev-vdW-DF2": [-7.8, -8.9, -9.6], "optB88-vdW": [-5.3, -7.0, -8.0], "HSE06-D3(BJ)": [-6.0, -7.5, -8.4], "spread": [2.5, 1.9, 1.6]}}, "reactions": [{"equation": "O–H* + MoCl₅ → O–MoCl₄* + HCl"}, {"equation": "[C₆H₅O]* + MoCl₅ → Cl* + [C₆H₅O]MoCl₄, where the inhibitor's group is in square brackets", "vibrations": "calculated and estimated", "over_its_transition_state_from_the_bound_molecule": {"log10_prefactor_per_second_at_400_C": 11.3, "arrhenius_activation_energy_eV_at_400_C": {"r²SCAN+rVV10": 1.45, "rev-vdW-DF2": 1.52, "optB88-vdW": 1.49, "HSE06-D3(BJ)": 1.65}, "log10_rate_constant_per_second": {"r²SCAN+rVV10": [-2.7, 0.5, 2.4], "rev-vdW-DF2": [-3.4, -0.1, 2.0], "optB88-vdW": [-3.0, 0.2, 2.2], "HSE06-D3(BJ)": [-4.6, -1.0, 1.2], "spread": [1.9, 1.5, 1.2]}}, "log10_reverse_rate_constant_per_second": {"r²SCAN+rVV10": [-0.1, 2.9, 4.7], "rev-vdW-DF2": [-0.9, 2.2, 4.2], "optB88-vdW": [-0.3, 2.7, 4.6], "HSE06-D3(BJ)": [-1.7, 1.6, 3.7], "spread": [1.6, 1.3, 1.0]}, "desorption_of_its_by_product": {"log10_prefactor_per_second_at_400_C": 19.6, "arrhenius_activation_energy_eV_at_400_C": {"r²SCAN+rVV10": 0.88, "optB88-vdW": 1.15, "HSE06-D3(BJ)": 1.03}, "log10_rate_constant_per_second": {"r²SCAN+rVV10": [11.1, 13.0, "at once"], "rev-vdW-DF2": [12.1, "at once", "at once"], "optB88-vdW": [8.5, 11.0, 12.5], "HSE06-D3(BJ)": [9.6, 11.9, "at once"], "spread": [3.6, null, null]}}, "log10_chance_that_a_colliding_molecule_reacts_before_it_leaves": {"r²SCAN+rVV10": [-13.5, -11.7, -10.5], "rev-vdW-DF2": [-15.4, -13.1, -11.7], "optB88-vdW": [-12.5, -10.9, -9.9], "HSE06-D3(BJ)": [-14.7, -12.6, -11.3], "spread": [2.9, 2.2, 1.8]}, "log10_rate_per_site_per_second_if_it_were_the_only_reaction": {"r²SCAN+rVV10": [-9.4, -7.6, -6.5], "rev-vdW-DF2": [-11.2, -9.1, -7.6], "optB88-vdW": [-8.4, -6.8, -5.8], "HSE06-D3(BJ)": [-10.5, -8.5, -7.2], "spread": [2.8, 2.3, 1.8]}}]}}, "run_times": ["annealing of the layer with the learned potential PET-MAD and D3(BJ), 2 runs (151 to 161 atoms): 545 to 603 s each on 16 vCPUs (AMD EPYC).", "search for the precursor's poses on the layer with the learned potential PET-MAD and D3(BJ), 2 runs (157 to 167 atoms): 681 to 955 s each on 16 vCPUs (AMD EPYC, Intel Xeon).", "search for the precursor's reaction in the layer with the learned potential PET-MAD and D3(BJ), 3 runs (157 to 167 atoms): 2,315 to 3,575 s each on 16 vCPUs (AMD EPYC, Intel Xeon).", "r²SCAN+rVV10 relaxation of a molecule in our DFT code, with the learned potential PET-MAD choosing the steps, 2 runs (2 to 6 atoms): 15 to 104 s each on 8 vCPUs (AMD EPYC).", "r²SCAN+rVV10 single point of a molecule in our DFT code, with a search for lower electronic states, 2 runs (2 to 6 atoms): 16 to 59 s each on 8 vCPUs (AMD EPYC).", "r²SCAN+rVV10 relaxation in our DFT code, with the learned potential PET-MAD choosing the steps, 19 runs (140 to 167 atoms): 45 to 2,105 s each on 16 vCPUs (AMD EPYC, Intel Xeon).", "anneals by molecular dynamics, and relaxations with a learned potential, and not DFT, 5 runs (157 to 167 atoms): 135 to 208 s each on one shared H100.", "r²SCAN+rVV10 single point in our DFT code, with a search for lower electronic states, 14 runs (140 to 167 atoms): 88 to 1,004 s each on 16 vCPUs (AMD EPYC, Intel Xeon).", "r²SCAN+rVV10 search for a saddle in our DFT code, with the learned potential PET-MAD choosing the steps, 4 runs (157 to 167 atoms): 465 to 2,899 s each on 16 vCPUs (AMD EPYC, Intel Xeon).", "r²SCAN+rVV10 relaxation of a molecule in our DFT code, with the learned potential PET-MAD choosing the steps, 2 runs (17 atoms): 191 to 216 s each on 16 vCPUs (AMD EPYC, Intel Xeon).", "r²SCAN+rVV10 single point of a molecule in our DFT code, with a search for lower electronic states, 2 runs (17 atoms): 74 to 145 s each on 16 vCPUs (Intel Xeon).", "rev-vdW-DF2 single point in our DFT code, with a search for lower electronic states, 3 runs (150 to 161 atoms): 42 to 54 s each on 16 vCPUs (AMD EPYC).", "optB88-vdW single point in our DFT code, with a search for lower electronic states, 3 runs (150 to 161 atoms): 42 to 272 s each on 16 vCPUs (AMD EPYC, Intel Xeon).", "HSE06-D3(BJ) single point in our DFT code, with a search for lower electronic states, 3 runs (150 to 161 atoms): 316 to 382 s each on 16 vCPUs (Intel Xeon).", "rev-vdW-DF2 single point of a molecule in our DFT code, with a search for lower electronic states, 2 runs (2 to 6 atoms): 15 to 35 s each on 8 vCPUs (AMD EPYC).", "optB88-vdW single point of a molecule in our DFT code, with a search for lower electronic states, 2 runs (2 to 6 atoms): 11 to 36 s each on 8 vCPUs (AMD EPYC).", "HSE06-D3(BJ) single point of a molecule in our DFT code, with a search for lower electronic states (6 atoms): 16 s on one H200.", "rev-vdW-DF2 single point of a molecule in our DFT code, with a search for lower electronic states, 2 runs (17 atoms): 45 to 55 s each on 16 vCPUs (AMD EPYC).", "optB88-vdW single point of a molecule in our DFT code, with a search for lower electronic states, 2 runs (17 atoms): 56 to 84 s each on 16 vCPUs (AMD EPYC, Intel Xeon).", "HSE06-D3(BJ) single point of a molecule in our DFT code, with a search for lower electronic states, 2 runs (17 atoms): 42 to 58 s each on 16 vCPUs (AMD EPYC).", "rev-vdW-DF2 single points on 4 structures in our DFT code, with a search for lower electronic states (167 atoms): 337 s on 16 vCPUs (AMD EPYC).", "optB88-vdW single points on 4 structures in our DFT code, with a search for lower electronic states (167 atoms): 1,303 s on 16 vCPUs (Intel Xeon).", "HSE06-D3(BJ) single points on 4 structures in our DFT code, with a search for lower electronic states (167 atoms): 1,771 s on 16 vCPUs (AMD EPYC).", "HSE06-D3(BJ) single point of a molecule in our DFT code, with a search for lower electronic states (2 atoms): 14 s on 8 vCPUs (AMD EPYC).", "rev-vdW-DF2 single points on 7 structures in our DFT code, with a search for lower electronic states (157 atoms): 2,250 s on 16 vCPUs (Intel Xeon).", "optB88-vdW single points on 7 structures in our DFT code, with a search for lower electronic states (157 atoms): 1,436 s on 16 vCPUs (Intel Xeon).", "HSE06-D3(BJ) single points on 7 structures in our DFT code, with a search for lower electronic states (157 atoms): 5,059 s on 16 vCPUs (Intel Xeon).", "r²SCAN+rVV10 force constants by finite differences in our DFT code, 2 runs (151 to 157 atoms): 482 to 1,877 s each on 16 vCPUs (AMD EPYC).", "r²SCAN+rVV10 force constants by finite differences in our DFT code (6 atoms): 446 s on 8 vCPUs (AMD EPYC).", "ωB97M-V single point in our DFT code, with a search for lower electronic states (150 atoms): 465 s on 16 vCPUs (AMD EPYC)."]}